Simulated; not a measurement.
{"material": "amorphous Al₄₃Ge₄₂Si₁₀Ga₅ oxide", "nominal_atomic_percent": {"Al": 15.58, "Ga": 1.81, "Ge": 15.22, "O": 63.77, "Si": 3.62}, "how_its_cells_were_made": "The learned potential PET-MAD-S 1.6 cooled 6 melts of about 101 atoms (starting temperature 3300 to 3800 K) at 72 to 84 K/ps, with its pressure corrected to DFT's, to 45% of their starting temperature, and then to 300 K in a few ps. VASP, in r²SCAN+rVV10 without spin, then relaxed each glass's atoms and volume at 0 K. Springs kept the hot anions from pairing. So fast a quench leaves more disorder than a real glass has, and the composition may really crystallise or unmix.", "cell": "Number 2 of 6. One cell's values scatter about the glass's.", "atoms_in_the_cell": {"Al": 16, "Ga": 2, "Ge": 16, "O": 65, "Si": 3}, "structure": {"method": "A learned potential's quench, last relaxed in r²SCAN+rVV10 by our DFT code.", "cubic_cell_side_angstrom": 10.86, "positions_angstrom": {"Al": [[2.78, 0.38, 10.35], [3.13, 1.58, 6.64], [5.8, 6.1, 4.42], [5.96, 4.63, 10.25], [8.96, 2.95, 3.51], [3.17, 8.62, 9.73], [8.76, 8.46, 0.98], [6.27, 9.96, 2.27], [10.84, 1.78, 5.48], [6.19, 7.61, 9.78], [2.02, 8.08, 4.53], [5.18, 10.6, 8.24], [7.26, 6.12, 1.31], [5.62, 1.5, 4.09], [5.31, 9.31, 5.04], [3.11, 9.38, 6.6]], "Ga": [[7.15, 5.18, 7.58], [5.96, 2.43, 8.42]], "Ge": [[0.59, 1.54, 2.24], [7.74, 2.57, 5.94], [1.57, 8.7, 1.59], [2.89, 2.25, 3.9], [8.86, 0.44, 1.1], [0.23, 7.0, 10.47], [0.76, 2.13, 8.57], [1.87, 7.06, 7.62], [0.9, 4.05, 0.0], [7.84, 7.6, 5.69], [3.26, 5.34, 3.98], [3.09, 4.26, 8.69], [4.43, 7.18, 1.39], [7.84, 10.29, 9.19], [7.75, 2.92, 0.28], [8.83, 10.57, 6.34]], "O": [[7.09, 2.5, 4.26], [5.93, 2.97, 0.64], [9.36, 4.61, 3.22], [2.52, 4.46, 10.34], [1.58, 8.23, 6.26], [4.52, 7.75, 10.45], [9.09, 7.03, 4.56], [7.14, 3.42, 9.45], [10.54, 2.07, 3.62], [1.29, 0.99, 9.73], [8.77, 9.87, 10.65], [8.1, 9.88, 2.08], [2.37, 2.82, 7.9], [4.45, 6.3, 3.02], [10.1, 0.16, 5.31], [2.17, 1.06, 2.79], [4.63, 1.42, 7.7], [5.34, 8.54, 2.02], [4.55, 5.04, 5.12], [7.86, 4.66, 0.53], [0.26, 5.56, 0.56], [9.31, 3.0, 5.37], [2.33, 9.67, 0.31], [0.07, 3.51, 9.43], [1.94, 6.37, 4.31], [6.63, 3.47, 6.93], [6.33, 6.01, 9.03], [10.57, 0.23, 1.48], [2.42, 0.05, 6.89], [3.28, 8.2, 7.98], [4.97, 9.81, 6.69], [3.87, 10.25, 9.38], [1.63, 7.51, 9.53], [1.28, 9.02, 3.23], [7.53, 0.96, 6.5], [9.14, 10.28, 8.05], [5.98, 0.43, 1.19], [7.77, 9.38, 5.63], [8.72, 7.57, 7.23], [3.7, 1.59, 0.29], [1.78, 2.17, 5.34], [6.97, 5.97, 5.92], [8.6, 1.48, 10.51], [6.56, 0.65, 9.03], [8.88, 6.93, 1.95], [4.65, 2.05, 2.73], [5.53, 5.78, 0.76], [10.8, 8.3, 0.81], [6.18, 7.84, 4.71], [5.84, 10.61, 3.9], [2.62, 7.29, 1.39], [4.18, 1.81, 5.11], [6.53, 9.09, 8.88], [9.65, 7.08, 9.53], [2.67, 3.86, 3.25], [0.31, 6.26, 7.56], [7.09, 5.82, 3.14], [0.65, 2.97, 1.29], [7.33, 7.62, 0.27], [8.91, 5.04, 7.88], [3.58, 8.89, 4.87], [2.89, 5.6, 7.62], [10.65, 1.82, 7.24], [8.39, 2.11, 1.96], [4.75, 3.9, 9.06]], "Si": [[9.63, 6.46, 7.98], [8.75, 6.06, 3.34], [5.01, 1.72, 1.17]]}}, "density": {"method": "The volume that VASP's r²SCAN+rVV10 gave after the learned potential's quench.", "known_error": "It was 4% from the measured density (root mean square) in 45 oxide glasses and dense films.", "g_per_cm3": 3.71}, "thermal_conductivity": {"method": "Calculated by the harmonic theory of Allen and Feldman, in r²SCAN+rVV10 without spin, by our plane-wave PAW DFT code. That relaxed the cell's atoms again at its volume, to 0.003 eV/Å, and found its force constants by perturbation theory, at 500 eV and Γ. They were interpolated to 4×4×4 wavevectors, with the long-ranged forces of the Born charges. A mode's diffusivity sums its couplings to the others by the heat flux, and we gave that sum's delta function a Gaussian's standard deviation of 1.3 meV, which is four spacings of the lower half of the modes. The modes have Bose–Einstein statistics, and the structure is frozen at every temperature. Anharmonicity, the long free paths of sound waves, any electrons' heat and a film's interfaces are left out.", "known_error": "It usually reads low, and it failed its check on films. For about 55 bulk oxide glasses at room temperature, it gave a median 0.8 of the measured value, and 0.65 to 1.1 for eight in ten. About a quarter of those were measured as diffusivities, which we multiplied by our own heat capacities. For 19 oxide and nitride films the median was 0.8 too, but that range was 0.5 to 1.6, and it predicted the changes between one laboratory's films no better than assuming none. In–Zn and In–Ga–Zn oxides read 0.45 to 0.75, and no oxide of Hf or Zr could be checked. Other temperatures are nearly unchecked, and the cold values can be much lower still, as Si₃N₄'s was at 100 K.", "at_300_k_w_per_m_k": 0.818, "along_x_y_and_z_at_300_k_w_per_m_k": [0.689, 0.885, 0.88], "by_temperature_w_per_m_k": {"100 K": 0.408, "150 K": 0.567, "200 K": 0.679, "250 K": 0.759, "300 K": 0.818, "400 K": 0.895, "500 K": 0.94, "600 K": 0.968}}, "dielectric_response": {"method": "Perturbation theory in r²SCAN+rVV10 by our DFT code, on a shifted 2×2×2 mesh, with the ions' part from the harmonic modes at Γ. One soft mode can dominate that part in a cell.", "known_error": "These weren't themselves checked against measurements. In 356 oxide cells both constants were a median 2% above those of a method in VASP, whose static constant erred by about 25% against measured oxides. That one was 1.6 to 1.8 times too high for five of nine films with much La or Zr, and only 0.4 to 0.6 of the four highest measured constants, those of Nb₂O₅, SrTa₂O₆, LaLuO₃ and a bismuth borate.", "electronic_dielectric_constant": 2.84, "static_dielectric_constant": 7.19, "mean_born_charges_e": {"Al": 2.82, "Ga": 2.96, "Ge": 3.33, "O": -1.75, "Si": 3.16}}, "run_times": ["r²SCAN+rVV10 relaxation, perturbation theory with a field and Allen–Feldman sums in our DFT code (102 atoms): 524 s on 16 vCPUs (AMD EPYC)."]}